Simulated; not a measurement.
{"formula": "Bi3In5S12", "space_group": "C2/m", "property": "self-trapping of a carrier as a small polaron", "of": {"carrier": "electron"}, "method": {"name": "r²SCAN supercell at one k-point, searched from several distortions in PBEsol, with the carrier's self-interaction avoided by taking its energy from an orbital of the distorted, neutral cell and its forces from a run with a twentieth of it, and corrected for the cell's size", "program": "VASP 6.6.1, with our DFT code for the permittivities, and pydefect 0.10.1 for the correction", "known_error": "In 34 cases in oxides and halides, of which only three were free holes, it agreed with measurement on whether a carrier traps itself."}, "notes": ["The values leave out spin–orbit coupling.", "The remaining notes are on the crystal's structure and ground state.", "With spin–orbit coupling a gap in r²SCAN is usually too narrow, so it needn't be nearer the real one than the gap without."], "caution": "Some of these results are doubtful; see the notes after them.", "structure": {"cell": {"a": 33.423, "b": 3.892, "c": 14.464, "beta": 90.36}, "sites": [["Bi", "4i", 0.1344, 0, 0.4855], ["Bi", "4i", 0.3228, 0, 0.7699], ["Bi", "4i", 0.447, 0, 0.2902], ["In", "2a", 0, 0, 0], ["In", "2c", 0, 0, 0.5], ["In", "4i", 0.0698, 0, 0.22], ["In", "4i", 0.2179, 0, 0.9161], ["In", "4i", 0.3264, 0, 0.2799], ["In", "4i", 0.4022, 0, 0.0059], ["S", "4i", 0.0057, 0, 0.3187], ["S", "4i", 0.0621, 0, 0.9013], ["S", "4i", 0.1144, 0, 0.6816], ["S", "4i", 0.1251, 0, 0.1028], ["S", "4i", 0.193, 0, 0.3482], ["S", "4i", 0.2217, 0, 0.7372], ["S", "4i", 0.2277, 0, 0.0902], ["S", "4i", 0.3185, 0, 0.4591], ["S", "4i", 0.3376, 0, 0.1016], ["S", "4i", 0.397, 0, 0.6897], ["S", "4i", 0.4472, 0, 0.4729], ["S", "4i", 0.4661, 0, 0.8947]], "relaxed_in": "r²SCAN", "starting_structure": "a calculated one from the Materials Project"}, "values": {"trapping_energy_eV": null}, "ground_state": {"method": "r²SCAN", "program": "our DFT code", "energy_above_hull_meV_per_atom": 10, "magnetic_order": "none"}, "notes_on_the_results": {"notes": ["The supercell has 120 atoms, and its images lie 11.7 Å apart. In that cell, at one mean-value k-point, away from Γ, VASP relaxed seven starting distortions with PBEsol, and then with r²SCAN the lowest that stayed localised and the likeliest that didn't. In r²SCAN, at that k-point, the undistorted cell's lowest empty orbital is 50% on In, 43% on S and 7% on Bi, counting only what lies within spheres about the atoms, which would miss much of it if it is s-like. The electron's level is the energy of the lowest empty orbital of the distorted, neutral cell.", "The numbers below aren't settled, and the electron may not be trapped at all, since it is spread over many atoms, and bound only by the correction for the cell's size.", "A localised electron gains only 0.03 eV over a free one at the conduction-band bottom, which is too little to tell whether it traps itself. Its level lies 0.27 eV below that edge, and the distortion costs 0.24 eV of that. But little of this electron lies on any one atom. Beside defects, such electrons came out up to 1 eV deeper than in HSE06, so it may really be free. In this small cell the electron is on the verge of spreading out, so these numbers are for the lowest-energy structure in which it stayed localised. The true polaron may be a little wider, with a slightly different energy, and its level's depth is less certain than usual.", "16% of its orbital is on one In, with 12% in all on two S nearby. The In's 6 bonds to S, of 2.53 to 2.72 Å, lengthen by between 0.01 and 0.08 Å.", "These energies already include pydefect's correction for the cell's small size, mostly for the ions' polarisation beyond it. It lowers the electron's energy by 0.11 eV and deepens its level by 0.21 eV, but those parts depend on the supercell, and only the totals belong to the crystal. The correction uses a high-frequency permittivity of 8.2 to 9.4 by axis, and a static permittivity of 28 to 62 by axis.", "Starting from a distortion around Bi didn't leave the electron there in PBEsol. A lower state may have been missed, since the starting structures covered two of the six sites of In and two of the three sites of Bi.", "Hopping barrier: not settled, since at a hop's midpoint the carrier spreads too far for this cell to show whether it is still bound.", "The remaining notes are on the crystal's structure and ground state.", "The ground state's band edges weren't searched for again with spin–orbit coupling, so its gap with that may be too wide.", "Spin–orbit coupling narrows the gap in r²SCAN little, if at all. In our tests on such compounds of Pb, Bi or Po, that gap was typically 20 to 30% narrower than HSE06's, which may itself be too wide."]}, "run_times": {"this_property": ["Our DFT code, r²SCAN single point (40 atoms, 20 k-points): 7 s on 16 vCPUs (AMD EPYC).", "Our DFT code, r²SCAN DFPT Γ-point phonons, permittivity and Born charges with their ground state (40 atoms, 40 k-points, further k-points of its own for the field's response): 10 min on 16 vCPUs (AMD EPYC).", "Our DFT code, r²SCAN DFPT Γ-point phonons with their ground state (40 atoms, 96 k-points): 39 min on 16 vCPUs (AMD EPYC).", "pydefect, finite-size charge corrections, 5 runs: 5 to 11 s each on 4 vCPUs (AMD EPYC), summing to 39 s."]}}